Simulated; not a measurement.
{"formula": "Ba2ScCl7", "space_group": "P2_1", "property": "electric field gradients and quadrupole couplings", "method": {"name": "r²SCAN+rVV10", "program": "dft", "known_error": "In our tests on 74 crystals, 83 quadrupole couplings of various elements lay typically 10% from the measured ones, and within 25% four times in five, though small ones can be far off."}, "notes": ["The gradients are for atoms at rest. Vzz is the tensor's principal value of largest size. A coupling is the size of eQVzz/h, for the isotope's tabulated quadrupole moment Q (Stone, IAEA, INDC(NDS)-0833, 2021). A site's number counts its element's sites in the structure's order.", "The remaining notes are on the crystal's structure and ground state.", "The gap of a halide in r²SCAN+rVV10 is typically 25 to 35% too narrow, by our tests."], "caution": "Some of these results are doubtful; see the notes after them.", "values": {"sites": {"Ba1": {"Vzz_1e21_V_per_m2": -8.95, "asymmetry": 0.06, "isotope": "137Ba", "quadrupole_coupling_size_MHz": 51.0, "highest_NQR_line_MHz": 25.5}, "Ba2": {"Vzz_1e21_V_per_m2": 9.59, "asymmetry": 0.33, "isotope": "137Ba", "quadrupole_coupling_size_MHz": 54.7, "highest_NQR_line_MHz": 27.9}, "Ba3": {"Vzz_1e21_V_per_m2": 8.01, "asymmetry": 0.41, "isotope": "137Ba", "quadrupole_coupling_size_MHz": 45.7, "highest_NQR_line_MHz": 23.5}, "Ba4": {"Vzz_1e21_V_per_m2": -5.99, "asymmetry": 0.28, "isotope": "137Ba", "quadrupole_coupling_size_MHz": 34.2, "highest_NQR_line_MHz": 17.3}, "Sc1": {"Vzz_1e21_V_per_m2": -1.55, "asymmetry": 0.74, "isotope": "45Sc", "quadrupole_coupling_size_MHz": 8.26, "highest_NQR_line_MHz": 1.67}, "Sc2": {"Vzz_1e21_V_per_m2": -1.5, "asymmetry": 0.78, "isotope": "45Sc", "quadrupole_coupling_size_MHz": 7.96, "highest_NQR_line_MHz": 1.6}, "Cl1": {"Vzz_1e21_V_per_m2": 3.15, "asymmetry": 0.1, "Vzz_axis": "towards a neighbouring Sc", "isotope": "35Cl", "quadrupole_coupling_size_MHz": 6.22, "highest_NQR_line_MHz": 3.12}, "Cl2": {"Vzz_1e21_V_per_m2": 3.46, "asymmetry": 0.5, "Vzz_axis": "towards a neighbouring Sc", "isotope": "35Cl", "quadrupole_coupling_size_MHz": 6.83, "highest_NQR_line_MHz": 3.55}, "Cl3": {"Vzz_1e21_V_per_m2": 4.63, "asymmetry": 0.13, "Vzz_axis": "towards a neighbouring Sc", "isotope": "35Cl", "quadrupole_coupling_size_MHz": 9.15, "highest_NQR_line_MHz": 4.59}, "Cl4": {"Vzz_1e21_V_per_m2": 3.49, "asymmetry": 0.37, "Vzz_axis": "towards a neighbouring Sc", "isotope": "35Cl", "quadrupole_coupling_size_MHz": 6.89, "highest_NQR_line_MHz": 3.52}, "Cl5": {"Vzz_1e21_V_per_m2": -3.6, "asymmetry": 0.71, "Vzz_axis": "at 83° to its shortest bond (to Ba)", "isotope": "35Cl", "quadrupole_coupling_size_MHz": 7.12, "highest_NQR_line_MHz": 3.85}, "Cl6": {"Vzz_1e21_V_per_m2": -3.39, "asymmetry": 0.63, "Vzz_axis": "at 82° to its shortest bond (to Ba)", "isotope": "35Cl", "quadrupole_coupling_size_MHz": 6.71, "highest_NQR_line_MHz": 3.57}, "Cl7": {"Vzz_1e21_V_per_m2": -3.14, "asymmetry": 0.83, "Vzz_axis": "at 90° to its shortest bond (to Sc)", "isotope": "35Cl", "quadrupole_coupling_size_MHz": 6.2, "highest_NQR_line_MHz": 3.44}, "Cl8": {"Vzz_1e21_V_per_m2": -2.98, "asymmetry": 0.71, "Vzz_axis": "at 87° to its shortest bond (to Sc)", "isotope": "35Cl", "quadrupole_coupling_size_MHz": 5.89, "highest_NQR_line_MHz": 3.18}, "Cl9": {"Vzz_1e21_V_per_m2": 4.76, "asymmetry": 0.77, "Vzz_axis": "towards a neighbouring Sc", "isotope": "35Cl", "quadrupole_coupling_size_MHz": 9.4, "highest_NQR_line_MHz": 5.15}, "Cl10": {"Vzz_1e21_V_per_m2": 4.56, "asymmetry": 0.88, "Vzz_axis": "towards a neighbouring Sc", "isotope": "35Cl", "quadrupole_coupling_size_MHz": 9.01, "highest_NQR_line_MHz": 5.05}, "Cl11": {"Vzz_1e21_V_per_m2": 2.84, "asymmetry": 0.73, "Vzz_axis": "towards a neighbouring Sc", "isotope": "35Cl", "quadrupole_coupling_size_MHz": 5.61, "highest_NQR_line_MHz": 3.05}, "Cl12": {"Vzz_1e21_V_per_m2": 4.05, "asymmetry": 0.3, "Vzz_axis": "at 12° to its shortest bond (to Sc)", "isotope": "35Cl", "quadrupole_coupling_size_MHz": 7.99, "highest_NQR_line_MHz": 4.05}, "Cl13": {"Vzz_1e21_V_per_m2": 4.9, "asymmetry": 0.36, "Vzz_axis": "towards a neighbouring Sc", "isotope": "35Cl", "quadrupole_coupling_size_MHz": 9.67, "highest_NQR_line_MHz": 4.94}, "Cl14": {"Vzz_1e21_V_per_m2": 3.02, "asymmetry": 0.9, "Vzz_axis": "at 16° to its shortest bond (to Sc)", "isotope": "35Cl", "quadrupole_coupling_size_MHz": 5.96, "highest_NQR_line_MHz": 3.36}}}, "structure": {"cell": {"a": 6.849, "b": 13.428, "c": 12.022, "beta": 95.34}, "sites": [["Ba", "2a", 0.1986, 0, 0.2704], ["Ba", "2a", 0.2273, 0.7687, 0.885], ["Ba", "2a", 0.251, 0.4158, 0.3794], ["Ba", "2a", 0.2658, 0.1763, 0.7529], ["Sc", "2a", 0.2854, 0.7092, 0.458], ["Sc", "2a", 0.3113, 0.4745, 0.9522], ["Cl", "2a", 0.0096, 0.8308, 0.4131], ["Cl", "2a", 0.0229, 0.5771, 0.9779], ["Cl", "2a", 0.0393, 0.5862, 0.4984], ["Cl", "2a", 0.0689, 0.3368, 0.8973], ["Cl", "2a", 0.1241, 0.9661, 0.7685], ["Cl", "2a", 0.1325, 0.2184, 0.2725], ["Cl", "2a", 0.2533, 0.6484, 0.2607], ["Cl", "2a", 0.2923, 0.5404, 0.7586], ["Cl", "2a", 0.3684, 0.7774, 0.6421], ["Cl", "2a", 0.3811, 0.4037, 0.1377], ["Cl", "2a", 0.4258, 0.8623, 0.1084], ["Cl", "2a", 0.4452, 0.0822, 0.5173], ["Cl", "2a", 0.4625, 0.1172, 0.9978], ["Cl", "2a", 0.4861, 0.3386, 0.6079]], "relaxed_in": "r²SCAN+rVV10", "starting_structure": "a calculated one from the Materials Project"}, "ground_state": {"method": "r²SCAN+rVV10", "program": "dft", "energy_above_hull_meV_per_atom": 8, "magnetic_order": "none"}, "notes_on_the_results": {"notes": ["By Löwdin's projections, Cl13's p orbital along the axis of Vzz holds 1.78 electrons, and the two across it 1.86 each on average; Cl3's p orbital along the axis of Vzz holds 1.77 electrons, and the two across it 1.85 each on average; Cl9's p orbital along the axis of Vzz holds 1.76 electrons, and the two across it 1.85 each on average. These counts move charge from anions to cations, so they compare only between sites with like neighbours, and to about 0.03 electron. In our tests an imbalance of under 0.2 electron followed the gradient poorly.", "Where the asymmetry is near 1, Vzz's sign and axis say little."]}, "run_times": {"this_property": ["r²SCAN+rVV10 single point with electric field gradients (40 atoms, 45 k-points): 70 s on 16 vCPUs (AMD EPYC).", "r²SCAN+rVV10 single point (40 atoms, 45 k-points): 77 s on 16 vCPUs (AMD EPYC).", "Together these used 39 vCPU-minutes."]}}